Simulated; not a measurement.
{"formula": "AuGe3Te4", "space_group": "Amm2", "property": "electric field gradients and quadrupole couplings", "method": {"name": "r²SCAN+rVV10", "program": "dft", "known_error": "These runs use's own PAW data, which differ from the ground state's."}, "notes": ["The gradients are for atoms at rest. Vzz is the tensor's principal value of largest size. A coupling is the size of eQVzz/h, for the isotope's tabulated quadrupole moment Q (Stone, IAEA, INDC(NDS)-0833, 2021). A site's number counts its element's sites in the structure's order.", "Spin–orbit coupling is left out, which can move the gradients at and beside Au and Te. In our tests it moved some heavy elements' by next to nothing, and Bi's in Bi₂Se₃ by over half."], "caution": "Some of these results are doubtful; see the notes after them.", "structure": {"cell": {"a": 4.138, "b": 11.767, "c": 8.24}, "sites": [["Au", "2a", 0, 0, 0], ["Ge", "2a", 0, 0, 0.4989], ["Ge", "4e", 0.5, 0.2495, 0.2573], ["Te", "2b", 0.5, 0, 0.2439], ["Te", "2b", 0.5, 0, 0.7512], ["Te", "4d", 0, 0.2508, 0.9943]], "relaxed_in": "r²SCAN+rVV10", "starting_structure": "a calculated one from the Alexandria database"}, "values": {"sites": {"Au": {"Vzz_1e21_V_per_m2": 2.46, "asymmetry": 0.33, "Vzz_axis": "along b (towards a neighbouring Te)", "isotope": "197Au", "quadrupole_coupling_size_MHz": 32.6, "highest_NQR_line_MHz": 16.6}, "Ge1": {"Vzz_1e21_V_per_m2": null}, "Ge2": {"Vzz_1e21_V_per_m2": -1.05, "asymmetry": 0.04, "isotope": "73Ge", "quadrupole_coupling_size_MHz": 4.99, "highest_NQR_line_MHz": 0.831}, "Te1": {"Vzz_1e21_V_per_m2": -2.5, "asymmetry": 0.19}, "Te2": {"Vzz_1e21_V_per_m2": -4.1, "asymmetry": 0.34}, "Te3": {"Vzz_1e21_V_per_m2": null}}}, "ground_state": {"method": "r²SCAN+rVV10", "program": "dft", "energy_above_hull_meV_per_atom": 67, "magnetic_order": "none"}, "notes_on_the_results": {"notes": ["In 10²¹ V/m², Vzz comes out as −0.58 (asymmetry 0.02) at Ge1 and −1.39 (asymmetry 0.96) at Te3. That isn't given as a value, since it changes much with the k-points.", "At Au, a coarser mesh of k-points changes the gradient by 20%.", "By Löwdin's projections in the DFT code, Au's d orbitals hold 9.72 electrons, and dxy + dx²−y² − (dxz + dyz)/2 − dz² is −0.02, with z along the axis of Vzz. These counts move charge from anions to cations, so they compare only between sites with like neighbours, and to about 0.03 electron. A positive imbalance makes Vzz more positive, but uneven p orbitals, which aren't counted, often outweigh it.", "The gradient at Au is less sure than the known error says. Those of linear gold(I) were 11 to 38% too small, and those of square-planar gold(III) up to 1.9 mm/s off, most of all where the measured one is near zero.", "At Ge2, Te1 and Te2, a coarser mesh of k-points may change the gradient by up to a quarter, or by 0.04 × 10²¹ V/m² where it is small.", "Where the asymmetry is near 1, Vzz's sign and axis say little."]}, "run_times": {"this_property": ["r²SCAN+rVV10 single point with electric field gradients (8 atoms, 2,000 k-points): 5.6 min on 4 vCPUs (Intel Xeon).", "r²SCAN+rVV10 single point with electric field gradients on a coarser k-mesh as a check (8 atoms, 960 k-points): 68 s on 4 vCPUs (Intel Xeon).", "r²SCAN+rVV10 single point (8 atoms, 432 k-points): 73 s on 4 vCPUs (AMD EPYC).", "Together these used 32 vCPU-minutes."]}}